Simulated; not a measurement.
{"material": "amorphous SiO₂/largely crystalline HfO₂ with an oxide layer of Pa, at 3.6×10¹⁴ cations/cm²", "family": "thinner and thicker dipole layers between amorphous silica and largely crystalline hafnia", "design": {"dopant": "Pa", "codopant": null, "share": 50, "cations": 4}, "added_cations_1e14_per_cm2": {"Pa": 3.63}, "method": "Learned potentials made this structure. NEP89 quenched the two films, and PET-MAD relaxed them, and then, with every mass set to 25 u, melted the middle of the stack at 5000 K, held it at 3200 K for 4.5 ps, cooled it to 1400 K in 9 ps and then to 100 K, and relaxed it. r²SCAN at 500 eV (PAW, Γ point, dipole correction) then relaxed it for up to 12 steps, towards 0.12 eV/Å. Atoms tagged 0 stayed where the potentials put them, and those tagged 2 moved as one body. The undoped stacks' and crystalline oxides' values were calculated beforehand in the DFT code, with the same PAW files. A threshold shift is the vacuum step of a blank, which is the same stack with a layer of HfO₂, less this stack's. The blank's layer has as many cations as this one. What HSE06 adds to the blank is taken from a blank with eight. No cell was tested for whether bonds still join the silica to the hafnia.", "check_against_measurements": "At this dose the method failed its check. With La, Al and Y, mean shifts from the blank were 0.165 V off, where predicting no shift gives 0.166, though the three came out in the measured order. From the stack with no layer, which wasn't the check's zero, they were 0.05 V off. The measured values were interpolated or scaled from other doses, and the other elements and quantities are unchecked at this one. No measured shift was compared for Pa.", "limits": "There is no silicon channel, gate metal or fixed charge, and the layer was put at the interface by hand. The potentials have no explicit long-range electrostatics. PET-MAD's energies favour large dipoles more than r²SCAN's do, so it probably exaggerates differences between layers. The slab's free faces can set its gap. The melt's height is fixed by an assumed volume for each oxide, which the added thickness mostly repeats.", "note": "This is one small glass. Its step scatters from glass to glass by 0.6 to 1.2 V, depending on the layer, so only the mean of many is a prediction. A state's shares are as the DFT code divides it among the atoms, and another division would give other shares.", "zero_of_the_shifts": "The blank only adds HfO₂ to HfO₂, which should shift nothing, yet its vacuum step lies 0.21 ± 0.05 V from that of the stack with no layer, for an unknown cause. So the zero of these shifts is unsure by about that much, and those from the blank were mostly more negative than the measured ones.", "threshold_shift_of_all_cells_V": {"mean": -0.233, "standard_error": 0.067, "cells": 126, "mean_from_the_stack_with_no_layer": -0.027}, "r2SCAN": {"vacuum_step_hafnia_less_silica_eV": -0.265, "slab_gap_eV": 2.505, "highest_filled_state_shares": {"O": 0.96, "Si": 0.0, "Hf": 0.04, "Pa": 0.0}, "lowest_empty_state_shares": {"O": 0.1, "Si": 0.01, "Hf": 0.0, "Pa": 0.89}, "threshold_shift_V": -0.722, "largest_force_left_eV_per_angstrom": 0.115, "dopants": {"Pa": {"effective_coordination_number": 4.96, "oxygen_bond_angstrom": 2.145, "share_of_its_oxygens_on_Si": 0.26, "share_of_its_oxygens_on_Hf": 0.74}}, "Si_O_Si_bridges": 42, "oxygens_on_one_Si": 12, "O_O_bonds": 0}, "structure_from_the_learned_potentials": {"cell_angstrom": [10.5, 10.5, 28.0], "elements": "O O O O O O Si O O O O Si O Si O O O O O O Si Si O O O Si O O Si Si O O Si O O O Si Si O O O Si O Si O Si O O O O O Si Si Si O O Si Si O Si O Si O Si O O O Si O O O Si O O O Hf O O O Hf Hf Hf O O O Hf Hf O O O O O O O O O O O Hf O O Hf O Hf O Hf O O Hf Hf O O Hf O O Hf Hf Hf O O O O O Hf Hf Hf O O O O O O Hf O O O Hf Hf O O Hf Hf O O O Pa O O O O Pa O Pa O O Pa O O", "tags": "10001101011011010100010001101011110100110100101110011000110110110010001012112222121121221212222111111221211221212112211222212111121221121112221211111111111111", "positions_angstrom": [[10.407, 4.768, 16.775], [0.661, 9.747, 8.09], [6.392, 0.08, 5.825], [7.056, 6.276, 7.715], [9.421, 1.757, 11.675], [6.488, 4.574, 9.599], [3.548, 4.322, 8.336], [0.812, 0.276, 12.694], [1.014, 5.761, 5.467], [1.579, 9.261, 10.44], [1.825, 5.116, 13.793], [2.032, 4.522, 5.766], [5.25, 8.346, 13.154], [7.44, 9.005, 9.634], [0.21, 8.219, 5.972], [8.498, 2.164, 9.346], [8.786, 9.761, 6.814], [3.892, 5.358, 9.524], [6.623, 9.384, 8.239], [3.448, 2.837, 8.984], [7.683, 5.137, 8.646], [4.584, 8.219, 14.766], [4.848, 4.446, 7.367], [6.923, 8.059, 5.889], [3.56, 4.6, 5.114], [9.895, 6.808, 9.326], [0.813, 7.373, 15.144], [0.083, 6.417, 7.878], [1.521, 10.384, 9.341], [8.781, 2.547, 7.839], [6.206, 8.619, 10.759], [3.443, 7.731, 11.171], [1.776, 7.837, 11.112], [5.062, 0.78, 13.36], [0.452, 0.403, 5.711], [1.315, 2.84, 12.297], [10.4, 6.648, 6.268], [6.131, 1.59, 6.392], [3.308, 7.337, 14.418], [8.777, 8.068, 9.368], [1.228, 3.154, 5.317], [5.176, 4.977, 10.476], [7.602, 1.926, 6.951], [0.953, 1.858, 6.278], [0.736, 6.883, 10.254], [5.069, 4.354, 5.76], [8.847, 5.628, 9.696], [7.001, 4.391, 13.039], [6.774, 1.576, 11.41], [2.431, 1.623, 6.887], [10.278, 2.245, 7.332], [0.528, 1.505, 11.71], [8.198, 1.379, 10.694], [3.51, 1.493, 8.079], [5.62, 2.829, 5.44], [5.017, 1.381, 7.546], [5.017, 7.745, 11.584], [1.63, 3.498, 13.758], [8.871, 6.285, 5.782], [2.057, 6.38, 14.865], [0.942, 1.19, 10.135], [7.275, 6.494, 6.123], [5.525, 6.232, 11.442], [9.887, 3.549, 15.901], [2.263, 4.556, 7.378], [8.531, 4.134, 7.707], [8.135, 10.281, 10.344], [10.399, 9.663, 6.644], [6.222, 5.468, 5.368], [3.064, 0.186, 8.889], [1.178, 7.819, 12.582], [7.186, 9.444, 6.704], [4.799, 8.733, 18.224], [4.108, 10.035, 22.874], [4.134, 6.257, 19.115], [9.228, 5.602, 18.252], [9.344, 2.388, 20.872], [7.604, 7.595, 22.828], [7.61, 10.037, 22.876], [5.856, 3.636, 22.456], [5.857, 6.858, 18.166], [7.607, 0.977, 21.351], [7.134, 10.194, 15.499], [6.675, 1.637, 17.512], [4.106, 2.342, 22.823], [7.567, 1.834, 15.735], [4.11, 6.222, 21.35], [9.357, 10.358, 21.062], [4.32, 9.698, 15.408], [4.105, 4.785, 22.882], [7.235, 8.765, 17.914], [2.35, 2.382, 20.871], [0.611, 4.782, 22.886], [9.352, 7.636, 20.871], [5.859, 10.359, 21.059], [7.568, 6.436, 19.255], [9.513, 2.077, 16.641], [10.094, 10.159, 18.243], [2.539, 1.964, 18.543], [3.975, 1.894, 16.798], [0.646, 1.734, 19.214], [5.86, 8.887, 22.448], [5.853, 2.385, 20.868], [2.327, 6.003, 18.258], [7.606, 4.787, 22.886], [9.246, 1.89, 18.716], [7.751, 6.289, 16.789], [0.601, 2.34, 22.827], [9.354, 3.637, 22.461], [3.023, 0.729, 15.406], [5.859, 5.106, 21.066], [9.692, 9.337, 15.51], [7.607, 6.225, 21.356], [4.765, 4.858, 14.449], [5.903, 2.904, 15.328], [2.361, 8.884, 22.449], [0.611, 6.219, 21.354], [8.856, 8.988, 19.145], [7.607, 1.63, 13.775], [2.366, 7.631, 20.864], [7.6, 2.344, 22.829], [4.114, 7.593, 22.822], [9.359, 5.11, 21.074], [0.803, 9.137, 16.846], [4.107, 0.973, 21.349], [8.11, 8.28, 16.039], [2.798, 3.86, 17.977], [8.379, 3.824, 15.363], [2.021, 7.838, 17.644], [0.616, 7.59, 22.821], [1.996, 0.46, 17.165], [2.359, 5.104, 21.064], [9.358, 8.888, 22.454], [8.754, 9.487, 12.994], [4.694, 3.739, 11.372], [0.609, 10.031, 22.88], [4.116, 3.934, 16.21], [0.236, 9.139, 13.714], [0.381, 3.113, 14.719], [2.355, 10.356, 21.06], [0.606, 0.972, 21.353], [2.357, 3.636, 22.456], [0.532, 5.934, 19.2], [5.86, 7.634, 20.864], [7.826, 0.423, 19.293], [5.622, 10.481, 17.987], [7.88, 7.211, 14.36], [5.682, 7.562, 15.777], [1.616, 9.891, 15.0], [8.665, 3.747, 18.596], [6.92, 10.22, 13.144], [4.101, 0.949, 19.246], [5.637, 2.878, 13.038], [5.446, 5.143, 17.05], [2.646, 5.572, 16.195], [6.788, 5.47, 14.918], [2.917, 2.703, 14.474], [9.615, 7.785, 17.652]]}, "structure_after_r2SCAN": {"cell_angstrom": [10.5, 10.5, 28.0], "elements": "O O O O O O Si O O O O Si O Si O O O O O O Si Si O O O Si O O Si Si O O Si O O O Si Si O O O Si O Si O Si O O O O O Si Si Si O O Si Si O Si O Si O Si O O O Si O O O Si O O O Hf O O O Hf Hf Hf O O O Hf Hf O O O O O O O O O O O Hf O O Hf O Hf O Hf O O Hf Hf O O Hf O O Hf Hf Hf O O O O O Hf Hf Hf O O O O O O Hf O O O Hf Hf O O Hf Hf O O O Pa O O O O Pa O Pa O O Pa O O", "tags": "10001101011011010100010001101011110100110100101110011000110110110010001012112222121121221212222111111221211221212112211222212111121221121112221211111111111111", "positions_angstrom": [[10.538, 4.256, 16.728], [0.661, 9.747, 8.09], [6.392, 0.08, 5.825], [7.056, 6.276, 7.715], [9.442, 1.628, 11.701], [6.505, 4.47, 9.544], [3.548, 4.322, 8.336], [0.752, -0.008, 12.687], [1.014, 5.761, 5.467], [1.721, 9.097, 10.371], [1.936, 4.714, 13.832], [2.032, 4.522, 5.766], [5.337, 8.016, 13.172], [7.437, 8.954, 9.628], [0.21, 8.219, 5.972], [8.581, 2.066, 9.331], [8.786, 9.761, 6.814], [3.931, 5.294, 9.561], [6.623, 9.384, 8.239], [3.448, 2.837, 8.984], [7.683, 5.137, 8.646], [4.712, 7.802, 14.785], [4.848, 4.446, 7.367], [6.923, 8.059, 5.889], [3.56, 4.6, 5.114], [9.903, 6.786, 9.328], [0.959, 6.955, 15.163], [0.083, 6.417, 7.878], [1.558, 10.28, 9.346], [8.781, 2.547, 7.839], [6.25, 8.45, 10.752], [3.541, 7.56, 11.125], [1.873, 7.68, 11.069], [5.226, 0.359, 13.208], [0.452, 0.403, 5.711], [1.422, 2.532, 12.3], [10.4, 6.648, 6.268], [6.131, 1.59, 6.392], [3.444, 6.909, 14.434], [8.807, 8.076, 9.345], [1.228, 3.154, 5.317], [5.214, 4.803, 10.483], [7.602, 1.926, 6.951], [0.953, 1.858, 6.278], [0.744, 6.793, 10.243], [5.069, 4.354, 5.76], [8.824, 5.639, 9.704], [7.085, 3.98, 13.098], [6.78, 1.676, 11.32], [2.431, 1.623, 6.887], [10.278, 2.245, 7.332], [0.528, 1.267, 11.748], [8.214, 1.347, 10.701], [3.51, 1.493, 8.079], [5.62, 2.829, 5.44], [5.017, 1.381, 7.546], [5.087, 7.528, 11.582], [1.749, 3.102, 13.786], [8.871, 6.285, 5.782], [2.199, 5.955, 14.909], [0.916, 1.009, 10.173], [7.275, 6.494, 6.123], [5.634, 6.041, 11.438], [9.993, 3.026, 15.884], [2.263, 4.556, 7.378], [8.531, 4.134, 7.707], [8.046, 10.22, 10.442], [10.399, 9.663, 6.644], [6.222, 5.468, 5.368], [3.064, 0.186, 8.889], [1.348, 7.593, 12.557], [7.186, 9.444, 6.704], [4.967, 8.22, 18.272], [4.252, 9.403, 22.839], [4.311, 5.702, 19.098], [9.389, 5.061, 18.217], [9.488, 1.756, 20.837], [7.748, 6.963, 22.793], [7.754, 9.406, 22.841], [5.999, 3.004, 22.421], [6.014, 6.359, 18.181], [7.751, 0.345, 21.316], [7.274, 9.72, 15.375], [6.877, 1.089, 17.468], [4.25, 1.71, 22.788], [7.653, 1.369, 15.661], [4.254, 5.59, 21.315], [9.501, 9.726, 21.027], [4.455, 9.275, 15.428], [4.248, 4.153, 22.847], [7.389, 8.242, 17.879], [2.494, 1.75, 20.836], [0.754, 4.15, 22.851], [9.496, 7.004, 20.836], [6.003, 9.727, 21.024], [7.719, 5.868, 19.216], [9.628, 1.54, 16.577], [10.262, 9.624, 18.263], [2.682, 1.467, 18.546], [4.12, 1.426, 16.801], [0.777, 1.249, 19.139], [6.004, 8.255, 22.413], [5.997, 1.753, 20.833], [2.483, 5.517, 18.275], [7.749, 4.155, 22.851], [9.371, 1.333, 18.67], [7.919, 5.81, 16.739], [0.744, 1.708, 22.792], [9.498, 3.005, 22.426], [3.15, 0.293, 15.419], [6.003, 4.474, 21.031], [9.819, 8.881, 15.513], [7.751, 5.593, 21.321], [4.895, 4.397, 14.429], [6.001, 2.452, 15.284], [2.505, 8.252, 22.414], [0.755, 5.587, 21.319], [9.029, 8.413, 19.117], [7.649, 1.21, 13.677], [2.51, 6.999, 20.829], [7.744, 1.712, 22.794], [4.258, 6.961, 22.787], [9.502, 4.478, 21.039], [0.96, 8.635, 16.83], [4.251, 0.341, 21.314], [8.23, 7.803, 15.981], [2.954, 3.379, 17.981], [8.484, 3.326, 15.356], [2.18, 7.349, 17.638], [0.76, 6.958, 22.786], [2.146, -0.033, 17.16], [2.503, 4.472, 21.029], [9.502, 8.256, 22.419], [8.855, 9.05, 12.945], [4.727, 3.583, 11.387], [0.752, 9.399, 22.844], [4.25, 3.455, 16.227], [0.321, 8.81, 13.703], [0.502, 2.631, 14.702], [2.499, 9.724, 21.025], [0.75, 0.34, 21.318], [2.5, 3.004, 22.421], [0.679, 5.371, 19.172], [6.004, 7.002, 20.829], [7.95, -0.166, 19.264], [5.808, 9.958, 18.044], [7.952, 6.748, 14.322], [5.813, 7.101, 15.756], [1.735, 9.496, 14.965], [8.819, 3.2, 18.536], [7.048, 9.823, 13.066], [4.226, 0.382, 19.215], [5.642, 2.546, 12.994], [5.614, 4.662, 17.015], [2.794, 5.115, 16.213], [6.916, 5.005, 14.954], [3.04, 2.28, 14.462], [9.778, 7.257, 17.624]]}, "run_times": ["melt and quench of 2 cells with the learned potential PET-MAD, 64 runs (158 atoms): 2,570 to 5,644 s each on 4 vCPUs (AMD EPYC, Intel Xeon).", "r²SCAN relaxation, 128 runs (158 atoms): 248 to 4,506 s each on 16 vCPUs (AMD EPYC, Intel Xeon).", "HSE06 single point, 4 runs (158 atoms): 393 to 903 s each on 16 vCPUs (AMD EPYC, Intel Xeon)."]}